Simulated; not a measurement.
{"series": "Crystals of Pb with 2 ligands bound by 2 S", "what_changes": "the ligands, or the crystal's form", "about": "These values are gathered from the members' own records, and the series may have further members that aren't given here. A pair of members is compared in the methods that have both. The methods disagree on it if two put it in opposite orders, each by more than any stated margin, and it's otherwise too close to tell if one is within that margin. Signs are counted likewise. A percentage is null where the mean size is within the margin. Agreement between methods doesn't show that they're right.", "quantities": [{"quantity": "the static energy of sublimation, in kJ/mol", "methods_and_checks": ["Plane-wave PAW DFT in VASP 6.6.1, at 520 eV, without spin–orbit coupling. rev-vdW-DF2 relaxed the crystal, with its cell and in its starting symmetry unless a mode at Γ proved clearly unstable, and the free molecule. r²SCAN-D4, r²SCAN+rVV10 and, in all but the dearest crystals, PBE0-D4 are single points on those structures. The compound is taken to stay this crystal and to evaporate whole: melting, other crystal forms, the loss of a ligand and decomposition weren't calculated, so a value doesn't show that it can be sublimed. In a check against measurements, rev-vdW-DF2 met our marks for enthalpies and temperatures, but missed our mark for changes between like compounds. They're mostly halides, carbonyls, cyclopentadienyls and β-diketonates, with no amide or alkoxide. Some vibrations, single points and gases' shapes were redone after its first scores. On 69 measured crystals the enthalpy's mean error was 13% in rev-vdW-DF2, 13% in r²SCAN-D4, 19% in r²SCAN+rVV10 and 11% in PBE0-D4, with biases of +8%, +3%, +17% and +3%. Part of that is the measurements', as two of one compound differ by 13% on average, in the 39 that have several. In rev-vdW-DF2 the change between 92 like pairs was off by 14 kJ/mol (81% of its mean size), with the right sign in 40 of the 53 changes of 10 kJ/mol or more. On 29, the kelvins at which a measured pressure is reached were off by 8%, 12%, 8% and 12%, in that order of methods, and the pressures by a mean 1.0, 1.6, 1.0 and 1.7 powers of ten. For the 16 metal-organics, hypothetical packings included, log10 of the calculated pressure over the measured one averaged +1.2, +1.9, +0.1 and +2.4, and 9 M(acac)3's entropies of sublimation were 12 to 20% too high, which r²SCAN+rVV10's high enthalpies offset. Hypothetical packings were off by 24% in 25 enthalpies and 15% in 6 temperatures, in rev-vdW-DF2. The worst temperature, ZrBr4's, was off by -44%."], "members": [{"member": "Pb(C6H12NS2)2 (C6H12NS2 is CCN(C(=S)[S-])C(C)C) in C2/c, COD 2008826", "note": "Free Pb(C6H12NS2)2 has 1 mode under 15 cm⁻¹ in size. Unless it's only a group's turning, such a mode swings too far in the harmonic model, and each may overstate the pressure two to four times.", "rev-vdW-DF2": 174.6, "r²SCAN-D4": 155.0, "r²SCAN+rVV10": 174.5, "PBE0-D4": 161.6}, {"member": "Pb(C9H10NS2)2 (C9H10NS2 is CN(Cc1ccccc1)C(=S)[S-]) in P2/c, COD 7212921", "rev-vdW-DF2": 208.4, "r²SCAN-D4": 196.9, "r²SCAN+rVV10": 216.8, "PBE0-D4": 207.3}, {"member": "Pb(C9H16NS2)2 (C9H16NS2 is CCN(C(=S)[S-])C1CCCCC1) in P-1, COD 2200064", "note": "Free Pb(C9H16NS2)2 has 1 mode under 15 cm⁻¹ in size. Unless it's only a group's turning, such a mode swings too far in the harmonic model, and each may overstate the pressure two to four times.", "rev-vdW-DF2": 200.3, "r²SCAN-D4": 177.4, "r²SCAN+rVV10": 202.1, "PBE0-D4": 181.9}, {"member": "Pb(C13H22NS2)2 (C13H22NS2 is S=C([S-])N(C1CCCCC1)C1CCCCC1) in P2_1/c, COD 7204762", "rev-vdW-DF2": 219.0, "r²SCAN-D4": 193.0, "r²SCAN+rVV10": 221.7, "PBE0-D4": 198.1}], "agreement": {"margin": 2.0, "all methods": {"on_each_member's_sign": {"agree": 4, "disagree": 0}, "on_each_pair's_order": {"agree": 5, "disagree": 1}}, "r²SCAN-D4 against rev-vdW-DF2": {"on_each_member's_sign": {"agree": 4, "disagree": 0}, "on_each_pair's_order": {"agree": 5, "disagree": 1}, "mean_difference": -20.0, "mean_absolute_difference_as_percent_of_the_mean_size": 10.0, "mean_absolute_difference_in_changes_between_members_as_percent_of_their_mean_size": 33.1}, "r²SCAN+rVV10 against rev-vdW-DF2": {"on_each_member's_sign": {"agree": 4, "disagree": 0}, "on_each_pair's_order": {"agree": 6, "disagree": 0}, "mean_difference": 3.2, "mean_absolute_difference_as_percent_of_the_mean_size": 1.6, "mean_absolute_difference_in_changes_between_members_as_percent_of_their_mean_size": 18.7}, "PBE0-D4 against rev-vdW-DF2": {"on_each_member's_sign": {"agree": 4, "disagree": 0}, "on_each_pair's_order": {"agree": 5, "disagree": 1}, "mean_difference": -13.4, "mean_absolute_difference_as_percent_of_the_mean_size": 6.7, "mean_absolute_difference_in_changes_between_members_as_percent_of_their_mean_size": 45.9}}}, {"quantity": "the temperature at which the crystal's vapour pressure is 133 Pa, in K", "methods_and_checks": ["Plane-wave PAW DFT in VASP 6.6.1, at 520 eV, without spin–orbit coupling. rev-vdW-DF2 relaxed the crystal, with its cell and in its starting symmetry unless a mode at Γ proved clearly unstable, and the free molecule. r²SCAN-D4, r²SCAN+rVV10 and, in all but the dearest crystals, PBE0-D4 are single points on those structures. The compound is taken to stay this crystal and to evaporate whole: melting, other crystal forms, the loss of a ligand and decomposition weren't calculated, so a value doesn't show that it can be sublimed. Every method shares rev-vdW-DF2's harmonic vibrations. The crystal has no thermal expansion or disorder, which overstates the entropy of sublimation and the pressure. The gas is ideal, with one conformer and any mirror image. Above its melting point the real pressure is the liquid's, which is lower. In a check against measurements, rev-vdW-DF2 met our marks for enthalpies and temperatures, but missed our mark for changes between like compounds. They're mostly halides, carbonyls, cyclopentadienyls and β-diketonates, with no amide or alkoxide. Some vibrations, single points and gases' shapes were redone after its first scores. On 69 measured crystals the enthalpy's mean error was 13% in rev-vdW-DF2, 13% in r²SCAN-D4, 19% in r²SCAN+rVV10 and 11% in PBE0-D4, with biases of +8%, +3%, +17% and +3%. Part of that is the measurements', as two of one compound differ by 13% on average, in the 39 that have several. In rev-vdW-DF2 the change between 92 like pairs was off by 14 kJ/mol (81% of its mean size), with the right sign in 40 of the 53 changes of 10 kJ/mol or more. On 29, the kelvins at which a measured pressure is reached were off by 8%, 12%, 8% and 12%, in that order of methods, and the pressures by a mean 1.0, 1.6, 1.0 and 1.7 powers of ten. For the 16 metal-organics, hypothetical packings included, log10 of the calculated pressure over the measured one averaged +1.2, +1.9, +0.1 and +2.4, and 9 M(acac)3's entropies of sublimation were 12 to 20% too high, which r²SCAN+rVV10's high enthalpies offset. Hypothetical packings were off by 24% in 25 enthalpies and 15% in 6 temperatures, in rev-vdW-DF2. The worst temperature, ZrBr4's, was off by -44%."], "members": [{"member": "Pb(C6H12NS2)2 (C6H12NS2 is CCN(C(=S)[S-])C(C)C) in C2/c, COD 2008826", "note": "Free Pb(C6H12NS2)2 has 1 mode under 15 cm⁻¹ in size. Unless it's only a group's turning, such a mode swings too far in the harmonic model, and each may overstate the pressure two to four times.", "rev-vdW-DF2": 550.0, "r²SCAN-D4": 486.0, "r²SCAN+rVV10": 549.0, "PBE0-D4": 507.0}, {"member": "Pb(C9H10NS2)2 (C9H10NS2 is CN(Cc1ccccc1)C(=S)[S-]) in P2/c, COD 7212921", "rev-vdW-DF2": 609.0, "r²SCAN-D4": 573.0, "r²SCAN+rVV10": 635.0, "PBE0-D4": 605.0}, {"member": "Pb(C9H16NS2)2 (C9H16NS2 is CCN(C(=S)[S-])C1CCCCC1) in P-1, COD 2200064", "note": "Free Pb(C9H16NS2)2 has 1 mode under 15 cm⁻¹ in size. Unless it's only a group's turning, such a mode swings too far in the harmonic model, and each may overstate the pressure two to four times.", "rev-vdW-DF2": 602.0, "r²SCAN-D4": 531.0, "r²SCAN+rVV10": 608.0, "PBE0-D4": 545.0}], "agreement": {"margin": 5.0, "all methods": {"on_each_member's_sign": {"agree": 3, "disagree": 0}, "on_each_pair's_order": {"agree": 3, "disagree": 0}}, "r²SCAN-D4 against rev-vdW-DF2": {"on_each_member's_sign": {"agree": 3, "disagree": 0}, "on_each_pair's_order": {"agree": 3, "disagree": 0}, "mean_difference": -57.0, "mean_absolute_difference_as_percent_of_the_mean_size": 9.7, "mean_absolute_difference_in_changes_between_members_as_percent_of_their_mean_size": 59.3}, "r²SCAN+rVV10 against rev-vdW-DF2": {"on_each_member's_sign": {"agree": 3, "disagree": 0}, "on_each_pair's_order": {"agree": 3, "disagree": 0}, "mean_difference": 10.3, "mean_absolute_difference_as_percent_of_the_mean_size": 1.9, "mean_absolute_difference_in_changes_between_members_as_percent_of_their_mean_size": 45.8}, "PBE0-D4 against rev-vdW-DF2": {"on_each_member's_sign": {"agree": 3, "disagree": 0}, "on_each_pair's_order": {"agree": 3, "disagree": 0}, "mean_difference": -34.7, "mean_absolute_difference_as_percent_of_the_mean_size": 5.9, "mean_absolute_difference_in_changes_between_members_as_percent_of_their_mean_size": 89.8}}}]}